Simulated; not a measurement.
{"formula": "La3Ru3Zn8", "space_group": "Immm", "property": "electric field gradients and quadrupole couplings", "method": {"name": "r²SCAN", "program": "dft", "known_error": "In our tests on 74 crystals, 83 quadrupole couplings of various elements lay typically 10% from the measured ones, and within 25% four times in five, though small ones can be far off."}, "notes": ["The gradients are for atoms at rest. Vzz is the tensor's principal value of largest size. A coupling is the size of eQVzz/h, for the isotope's tabulated quadrupole moment Q (Stone, IAEA, INDC(NDS)-0833, 2021). A site's number counts its element's sites in the structure's order."], "caution": "Some of these results are doubtful; see the notes after them.", "structure": {"cell": {"a": 4.33, "b": 9.906, "c": 12.41}, "sites": [["La", "2a", 0, 0, 0], ["La", "4i", 0, 0, 0.3406], ["Ru", "2d", 0.5, 0, 0.5], ["Ru", "4h", 0, 0.2225, 0.5], ["Zn", "8l", 0, 0.2748, 0.1161], ["Zn", "8l", 0, 0.355, 0.3271]], "relaxed_in": "r²SCAN", "starting_structure": "a calculated one from the Alexandria database"}, "values": {"sites": {"La1": {"Vzz_1e21_V_per_m2": 14.2, "asymmetry": 0.9, "Vzz_axis": "along c", "isotope": "139La", "quadrupole_coupling_size_MHz": 70.8, "highest_NQR_line_MHz": 13.9}, "La2": {"Vzz_1e21_V_per_m2": 4.94, "asymmetry": 0.06, "Vzz_axis": "along c", "isotope": "139La", "quadrupole_coupling_size_MHz": 24.6, "highest_NQR_line_MHz": 5.27}, "Ru1": {"Vzz_1e21_V_per_m2": -10.5, "asymmetry": 0.67, "isotope": "101Ru", "quadrupole_coupling_size_MHz": 117, "highest_NQR_line_MHz": 32.8}, "Ru2": {"Vzz_1e21_V_per_m2": 3.48, "asymmetry": 0.72, "isotope": "101Ru", "quadrupole_coupling_size_MHz": 38.7, "highest_NQR_line_MHz": 10.7}, "Zn1": {"Vzz_1e21_V_per_m2": -4.35, "asymmetry": 0.84, "isotope": "67Zn", "quadrupole_coupling_size_MHz": 12.8, "highest_NQR_line_MHz": 3.49}, "Zn2": {"Vzz_1e21_V_per_m2": -5.13, "asymmetry": 0.17, "isotope": "67Zn", "quadrupole_coupling_size_MHz": 15.1, "highest_NQR_line_MHz": 4.51}}}, "ground_state": {"method": "r²SCAN", "program": "dft", "energy_above_hull_meV_per_atom": 72, "magnetic_order": "none"}, "notes_on_the_results": {"notes": ["At Ru1, Ru2, Zn1 and Zn2, a coarser mesh of k-points may change the gradient by up to a quarter, or by 0.04 × 10²¹ V/m² where it is small.", "Where the asymmetry is near 1, Vzz's sign and axis say little."]}, "run_times": {"this_property": ["r²SCAN single point with electric field gradients, 2 runs (14 atoms): 18 s (675 k-points) and 22 s (375 k-points) on 16 vCPUs."]}}